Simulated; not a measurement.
{"formula": "LaY3Sc4O12", "space_group": "Pm", "property": "Seebeck coefficient against doping and temperature", "of": {"carriers": "electrons"}, "method": {"name": "Boltzmann equation at a constant relaxation time, on r²SCAN's bands with spin–orbit coupling", "program": "The DFT code and BoltzTraP2 26.3.1", "known_error": "In our only tests with gaps over 1 eV in r²SCAN, on three oxides and TiCoSb, whose gaps reach 2.2 eV, it fell short of all 14 measured coefficients, typically by a third."}, "notes": ["BoltzTraP2 interpolated the bands from 147 k-points that symmetry leaves distinct, and misses further points near the edges by about 1 meV.", "Each mass is that of one parabolic band with as many electrons and the same conductivity or Seebeck coefficient.", "The values without an axis are for grains of all orientations side by side. In so low a symmetry the axes are the conductivity's principal ones, which are found anew at each doping and temperature.", "While one sign of carrier conducts, the coefficient depends on how the relaxation time changes with energy, and not on its length. The second set of values has scattering in proportion to the density of states, which in doped crystals missed measurements by more, nearly always falling short, and sometimes had the wrong sign.", "Doping only moves the Fermi level in the static crystal's bands, which is crude at 10²¹ per cm³. Phonon drag and polarons are left out, and whether the crystal can be so doped or so heated isn't calculated.", "The remaining notes are on the crystal's structure and ground state.", "The gap in r²SCAN is typically 20 to 30% too narrow, by our tests."], "caution": "Some of these results are doubtful; see the notes after them.", "structure": {"cell": {"a": 5.485, "b": 7.959, "c": 5.741, "beta": 90.03}, "sites": [["La", "1a", -0.0026, 0, -0.0031], ["Y", "1a", 0.4645, 0, 0.5071], ["Y", "1b", 0.5029, 0.5, 0.3874], ["Y", "1b", 0.9655, 0.5, 0.8802], ["Sc", "2c", 0.4833, 0.255, 0.9462], ["Sc", "2c", 0.9872, 0.2538, 0.4437], ["O", "1a", 0.5825, 0, 0.8931], ["O", "1a", 0.8588, 0, 0.4116], ["O", "1b", 0.115, 0.5, 0.5], ["O", "1b", 0.3539, 0.5, 0.0059], ["O", "2c", 0.1847, 0.1944, 0.7431], ["O", "2c", 0.3008, 0.1888, 0.2579], ["O", "2c", 0.6844, 0.3206, 0.645], ["O", "2c", 0.7941, 0.3178, 0.139]], "relaxed_in": "r²SCAN", "starting_structure": "a calculated one from the Materials Project"}, "values": {"net_doping_per_cm3": [1e+18, 1e+19, 1e+20, 1e+21], "seebeck_coefficient_microvolt_per_K": {"300 K": [-643, -445, -253, -99], "600 K": [-735, -537, -340, -153], "900 K": [-782, -584, -386, -193]}, "seebeck_coefficient_with_scattering_by_density_of_states_microvolt_per_K": {"300 K": [-573, -376, -186, -40], "600 K": [-669, -471, -275, -96], "900 K": [-724, -526, -328, -138]}, "seebeck_coefficient_by_axis_microvolt_per_K": {"best conducting": {"300 K": [-649, -451, -261, -110], "600 K": [-742, -544, -347, -157], "900 K": [-783, -585, -387, -191]}, "second": {"300 K": [-635, -437, -244, -82], "600 K": [-716, -518, -321, -131], "900 K": [-757, -559, -361, -165]}, "third": {"300 K": [-654, -456, -261, -103], "600 K": [-779, -581, -386, -217], "900 K": [-860, -662, -465, -279]}}, "conductivity_over_relaxation_time_1e18_per_ohm_m_s": {"300 K": [0.012, 0.12, 1.2, 9.5], "600 K": [0.0087, 0.087, 0.86, 7.3], "900 K": [0.0064, 0.064, 0.63, 5.6]}, "conductivity_over_relaxation_time_by_axis_1e18_per_ohm_m_s": {"best conducting": {"300 K": [0.018, 0.17, 1.7, 15], "600 K": [0.014, 0.14, 1.3, 12], "900 K": [0.01, 0.1, 1.0, 9.0]}, "second": {"300 K": [0.016, 0.16, 1.6, 11], "600 K": [0.01, 0.1, 1.0, 8.1], "900 K": [0.007, 0.069, 0.68, 5.7]}, "third": {"300 K": [0.0025, 0.025, 0.24, 1.9], "600 K": [0.0021, 0.021, 0.21, 1.9], "900 K": [0.0021, 0.021, 0.21, 2.1]}}, "fermi_level_above_the_conduction_band_bottom_eV": {"300 K": [-0.13, -0.07, 0.0, 0.09], "600 K": [-0.32, -0.21, -0.08, 0.06], "900 K": [-0.55, -0.37, -0.19, 0.01]}, "conductivity_mass_in_electron_masses": {"300 K": [2.3, 2.3, 2.4, 3.0], "600 K": [3.2, 3.2, 3.3, 3.9], "900 K": [4.4, 4.4, 4.5, 5.0]}, "seebeck_mass_in_electron_masses": {"300 K": [3.2, 3.2, 3.2, 3.5], "600 K": [3.2, 3.2, 3.2, 3.1], "900 K": [3.1, 3.1, 3.1, 3.0]}, "highest_power_factor_over_relaxation_time_1e10_W_per_m_K2_s": {"300 K": 10, "600 K": 18, "900 K": 21}, "doping_at_that_power_factor_per_cm3": {"300 K": 5e+20, "600 K": 7e+20, "900 K": 1e+21}, "seebeck_coefficient_at_that_power_factor_microvolt_per_K": {"300 K": -138, "600 K": -177, "900 K": -193}, "gap_of_these_bands_eV": 4.84}, "ground_state": {"method": "r²SCAN", "program": "dft", "energy_above_hull_meV_per_atom": 20, "magnetic_order": "none"}, "notes_on_the_results": {"notes": ["The bands have a gap of 4.84 eV, against a gap of 4.84 eV without spin–orbit coupling. r²SCAN puts empty f bands too low and filled ones too high, so these results would be unreliable if the narrow f bands of La lay near a band edge, which this calculation doesn't tell.", "Within 0.3 eV of their bottom, the conduction bands have minima at Γ (one valley), at Γ (one valley, shared by 2 bands, 0.23 eV higher) and at the zone-boundary point k = (0.5, 0, −0.5) (one valley, 0.27 eV higher). Here k is in the reciprocal axes of the conventional cell. Valleys with a barrier of under 15 meV between them count as one.", "The highest power factor is sought among the dopings of 10¹⁷ to 10²¹ per cm³ that give the coefficient the carriers' own sign, and leave the Fermi level within 0.5 eV of the gap. At 900 K it is still rising at one of those limits."]}, "run_times": {"this_property": ["r²SCAN+SOC single point with band energies, 3 runs (20 atoms, 36 k-points): from 16 s (bands at 21 k-points) to 1.7 min (bands at 52 k-points) on 16 vCPUs, summing to 3.5 min.", "BoltzTraP2, band interpolation and Boltzmann transport (20 atoms, 50 bands, 147 irreducible k-points): 19 s on 4 vCPUs (AMD EPYC).", "BoltzTraP2, band interpolation and search for valleys (20 atoms, 50 bands, 147 irreducible k-points): 5 s on 4 vCPUs (AMD EPYC).", "Together these used 57 vCPU-minutes."]}}